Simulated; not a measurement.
{"property": "XPS core-level shifts at a defect", "host": "zinc-blende CdTe", "formula": "CdTe", "space_group": "F-43m", "defect": "an interstitial H", "symbol": "H_i(-1)", "charge": -1, "series": ["Core-level shifts of the host's atoms around an interstitial guest in zinc-blende CdTe"], "method": "Every value is calculated by DFT, and not measured, in the plane-wave PAW program VASP 6.6.1. The cell has 216 sites, on a lattice from r²SCAN in our DFT code, with one mean-value k-point, a cutoff of 320 eV and the PAW files Cd, H and Te_GW. The start is the lowest state of this charge in an earlier search of many sites, shapes and spins, in r²SCAN and HSE06. Its relaxation is in the meta-GGA r²SCAN, as a closed shell. That state's bonds, charges and core levels are used to choose at most three atoms, within 5.5 Å of the defect. On that structure, r²SCAN, the screened hybrid HSE06 and the GGA PBEsol give each one's binding energy as the difference of two total energies (ΔSCF), without and with a whole core hole. Its electron leaves the cell, the valence electrons relax, and the atoms and the other core electrons are held. The hole has no spin, and there is no spin–orbit coupling. Such an energy holds a constant of the PAW file, so only its shift is given, from a reference in the same supercell. Our own code aligns each cell with the perfect one by its far atoms' core levels, and takes out the potential of a charged defect's images, as Kumagai and Oba's point charges (Phys. Rev. B 89, 195205) in the crystal's calculated static permittivity. Bader charges are from critic2, with the smooth valence density summed in the whole density's basins, so they can differ from all-electron ones. The warm-ups start from neutral atoms' density, which in a charged cell draws a harmless warning from VASP's mixer (BRMIX).", "definitions": "A positive shift is to a higher binding energy. It's that between two peaks of one sample, with one Fermi level, in the limit of few defects. A defect that moves the Fermi level also moves all the peaks together, which isn't counted. A charged defect's own potential is counted, with no screening by free carriers or by a nearby defect of the other sign. The initial-state part is from the Kohn–Sham core level in the ground state, and the screening part is the rest, which is negative where the electrons screen the hole better than at the reference. The final state is the one that an SCF with a closed shell reached, and there are no satellites, widths or intensities. Few atoms lie beside a dilute defect, so a shift doesn't show that its peak could be seen. A small v is a vacancy.", "lab_check": "This method missed its lab check, whose mark was a mean miss of 25%. On 36 shifts of a host's atom with one or two known bonds changed, r²SCAN's mean miss was 0.63 eV, or 56% of the measured shifts' mean size (59% in HSE06 and 52% in PBEsol). Of the 34 that were measured at 0.3 eV or more, it gave 33 the right sign and 1 almost no shift, but it gave the smaller shift of Si–H in silicon the wrong sign. All are lines of O, C, Si, Ge or As, so no metal's line was checked, and none was measured at a lone defect in a bulk crystal. They are of the same bond at a surface, at an interface or in a film, where its strain, screening and charge differ. Our shift was too large in 13 of the 14 where our defect was charged (mostly O–H), and too small in 15 of the 22 where it was neutral. On 6 shifts between two forms of a guest, mostly in heavily doped or implanted samples, r²SCAN's mean miss was 2.55 eV (89%), with every sign right. Most of that miss is from two shifts in SiO₂ between forms of opposite charge, which it made about 2.5 times too large.", "known_error": "In our tests in r²SCAN, a cell about twice as large moved 35 shifts at 16 charged defects by a mean 0.02 eV (1.5% of their mean size) and at most 0.08, and 12 shifts at 6 neutral ones by a mean 0.04 eV (6%) and at most 0.15, at a deep defect in silicon. A cutoff of 600 eV with harder PAW files for the light elements moved 20 shifts by a mean 0.01 eV (0.7%). Like atoms' core levels in the perfect cells differ by up to 0.04 eV, and mostly by under 0.01, so a shift of under 0.1 eV means little. Searching 61 defects again, with three times the random moves, found a lower state at 7 of their 183 stable charges (4%).", "notes": ["H has no core level."], "lines": [{"line": "Cd 3d", "atom": "Cd2", "which": "the Cd whose bonds the defect changes most, or one of several such, which is on or near a site of its own, 2.0 Å from the nearest part of the defect", "neighbours_in_r²SCAN": "1 H at 1.95 Å, 4 Te at 2.84 to 3.33 Å and 1 Cd at 3.35 Å", "Bader_charge_in_r²SCAN_e": 0.66, "against": "the line of Cd in the perfect crystal", "shift_eV": {"r²SCAN": -0.63, "HSE06": -0.63, "PBEsol": -0.58}, "agreement_between_methods": "The three methods agree on the sign. They span 0.05 eV, or 8% of their mean size.", "parts_in_r²SCAN_eV": {"initial_state": -0.61, "screening": -0.02}, "alignment_and_images_included_in_r²SCAN_eV": -0.18, "reference_sites_in_r²SCAN": [{"neighbours": "4 Te at 2.84 Å", "Bader_charge_e": 0.6}]}, {"line": "Te 3d", "atom": "Te13", "which": "the Te whose bonds the defect changes most, or one of several such, which is on or near a site of its own, 5.3 Å from the nearest part of the defect", "neighbours_in_r²SCAN": "4 Cd at 2.80 to 3.33 Å", "Bader_charge_in_r²SCAN_e": -0.58, "against": "the line of Te in the perfect crystal", "shift_eV": {"r²SCAN": -0.48, "HSE06": -0.49, "PBEsol": -0.44}, "agreement_between_methods": "The three methods agree on the sign. They span 0.05 eV, or 11% of their mean size.", "parts_in_r²SCAN_eV": {"initial_state": -0.46, "screening": -0.02}, "alignment_and_images_included_in_r²SCAN_eV": -0.17, "reference_sites_in_r²SCAN": [{"neighbours": "4 Cd at 2.84 Å", "Bader_charge_e": -0.6}]}], "structure_in_r²SCAN": {"shape": "One H lies between the sites, with 2 Cd at 1.95 to 1.97 Å. Of the host's other atoms, these have drawn together: Cd–Cd from 4.64 to 3.35 Å.", "largest_force_eV_per_Å": 0.02, "triplet_above_the_closed_shell_at_this_structure_and_k_point_eV": 1.61, "nearest_and_most_shifted_atoms": {"columns": "atom, x, y and z (Å from the defect's middle), Bader charge (e), and initial-state shift (eV; Cd 3d and Te 3d) from its own site in the perfect crystal, or for one of the defect's own atoms from its reference", "rows": ["H1 0.000 0.000 0.000 -0.44 –", "Cd2 -1.006 -1.186 1.181 +0.66 -0.61", "Cd3 -1.037 1.182 -1.185 +0.66 -0.61", "Cd4 1.839 1.647 1.675 +0.62 -0.34", "Cd5 1.840 -1.680 -1.653 +0.62 -0.33", "Te6 -3.341 -0.019 0.015 -0.63 -0.60", "Te7 0.262 3.375 0.070 -0.59 -0.35", "Te8 0.261 -0.074 -3.378 -0.59 -0.35", "Te9 0.262 0.041 3.403 -0.59 -0.35", "Te10 0.262 -3.407 -0.047 -0.59 -0.35", "Te11 3.465 -0.017 0.012 -0.59 -0.23", "Te12 -2.893 3.096 -3.100 -0.59 -0.43", "Te13 -2.893 -3.130 3.125 -0.58 -0.46", "Cd14 -4.819 1.664 1.695 +0.59 -0.28", "Cd15 -4.819 -1.699 -1.669 +0.59 -0.28", "Cd16 -1.453 4.940 1.671 +0.59 -0.21"]}, "primitive_cell_Å": ["3.2787 -3.2787 0.0000", "-3.2787 0.0000 -3.2787", "3.2787 3.2787 0.0000"], "supercell_matrix": [[-3, -6, -3], [-3, 0, 3], [-3, 0, -3]], "nearest_image_Å": 19.7}, "run_times": ["r²SCAN relaxation in VASP, with core levels and a triplet's single point (217 atoms): 3,094 s on 16 vCPUs (AMD EPYC).", "r²SCAN relaxation of the perfect cell in VASP, with core levels (216 atoms): 1,719 s on 16 vCPUs (AMD EPYC).", "r²SCAN single point in VASP, and its Bader charges in critic2, 2 runs (216 to 217 atoms): 865 to 2,111 s each on 16 vCPUs (AMD EPYC, Intel Xeon).", "r²SCAN single points without a core hole and with each, in VASP, from a semilocal warm-up, 3 runs (216 to 217 atoms): 1,744 to 4,147 s each on 16 vCPUs (Intel Xeon).", "HSE06 single point without a core hole, in VASP, from a semilocal warm-up, 2 runs (216 to 217 atoms): 5,254 to 5,432 s each on 16 vCPUs (Intel Xeon).", "HSE06 single point with a core hole, in VASP, from a semilocal warm-up, 4 runs (216 to 217 atoms): 4,794 to 8,814 s each on 16 vCPUs (AMD EPYC, Intel Xeon).", "PBEsol single points without a core hole and with each, in VASP, from a semilocal warm-up, 3 runs (216 to 217 atoms): 1,318 to 1,719 s each on 16 vCPUs (AMD EPYC, Intel Xeon).", "PBEsol single point without a core hole, in VASP, from a semilocal warm-up (216 atoms): 646 s on 16 vCPUs (Intel Xeon)."]}